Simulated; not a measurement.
{"formula": "CaZn2P2", "space_group": "P-3m1", "property": "relaxed structure and ground state", "method": {"name": "optB86b-vdW", "program": "VASP 6.6.1", "in_general": "The crystal is relaxed with density functional theory in VASP, a plane-wave PAW code, using optB86b-vdW, a nonlocal van der Waals functional, with spin. DFT starts from a learned potential's guess (PET-MAD or PET-OMat) where that lies near the starting structure, and from the starting structure too where the guess goes far. A few collinear magnetic orders are tried wherever a moment survives, and the relaxation keeps the starting symmetry unless such an order lowers it. All this is at 0 K, for perfectly ordered crystals, without zero-point energy, spin–orbit coupling or a Hubbard U. VASP gives the energies, forces and stresses, and our own optimiser moves the atoms and the cell, with the stress corrected for the finite cutoff."}, "values": {"volume_Å3_per_atom": 18.88, "density_g_per_cm3": 4.09, "formation_energy_eV_per_atom": -0.748, "band_gap_eV": 0.85, "least_direct_gap_eV": 1.0, "magnetic_order": "none"}, "structure": {"cell": {"a": 4.015, "c": 6.764}, "sites": [["Ca", "1a", 0, 0, 0], ["Zn", "2d", "1/3", "2/3", 0.3662], ["P", "2d", "1/3", "2/3", 0.7402]], "relaxed_in": "optB86b-vdW", "starting_structure": "a measured one from the Crystallography Open Database", "before_relaxation": {"space_group": "P-3m1", "cell": {"a": 4.038, "c": 6.836}, "sites": [["Ca", "1a", 0, 0, 0], ["Zn", "2d", "1/3", "2/3", 0.3682], ["P", "2d", "1/3", "2/3", 0.7394]]}}, "measured": ["Measured at an unlisted temperature: a = 4.038 Å and c = 6.836 Å (Zeitschrift für Naturforschung B 32, 753, 1977; COD 7221217). The relaxed volume is 2.2% smaller. In the measured cell, the relaxed fractional coordinates put every atom within 0.02 Å of its measured place."], "notes_on_the_results": {"notes": ["Relaxed CaZn₂P₂: space group P-3m1, 5 atoms in the primitive cell, 18.88 Å³ per atom, 4.09 g/cm³", "Neighbours: Ca has 6 P at 2.91 Å [CaP₆ octahedron]. Zn has 4 P (3 at 2.43 and 1 at 2.53 Å) and 3 Zn at 2.94 Å [ZnP₄ tetrahedron]. P has 4 Zn (3 at 2.43 and 1 at 2.53 Å) and 3 Ca at 2.91 Å. The shortest Ca–Zn distance is 3.39 Å.", "Formation energy: −0.748 eV per atom, from fcc Ca (space group Fm-3m), hcp Zn (space group P6_3/mmc) and black P (space group Cmce; measured enthalpies usually start from red P or else from white P, which lies higher).", "Magnetism: no moments survive from a start with parallel spins.", "Band gap (optB86b-vdW): 0.85 eV, indirect, from Γ to M. The least direct gap is 1.00 eV, at Γ."]}, "run_times": {"this_calculation": ["VASP, optB86b-vdW single point, 3 runs (5 atoms): from 16 s (243 k-points) to 34 s (75 k-points, spin-polarised, light settings) on 16 vCPUs (AMD EPYC), summing to 71 s.", "The learned potential PET-OMat, finite-difference Hessian to precondition DFT's relaxation (5 atoms): 8 s on 4 vCPUs (Intel Xeon).", "VASP, optB86b-vdW relaxation (5 atoms, 144 k-points, 4 steps): 75 s on 16 vCPUs (Intel Xeon).", "VASP, optB86b-vdW single point with band energies (5 atoms, 243 k-points, bands at 200 k-points): 78 s on 16 vCPUs (Intel Xeon).", "Together these used 60 vCPU-minutes."]}}